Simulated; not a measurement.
{"formula": "KC3O3", "space_group": "Fddd", "property": "infrared spectrum", "method": {"name": "r²SCAN, from the harmonic vibrations at Γ and the Born charges", "program": "dft", "known_error": "In our tests of r²SCAN on 200 measured infrared and Raman lines of 41 crystals, half of the frequencies were within 1.6% and nine in ten within 7%, soft ones worst, but no intensity was compared with a measurement."}, "notes": ["By symmetry, the optical modes are 9Ag + 10B1g + 11B2g + 12B3g, seen in Raman spectra alone; 9B1u + 10B2u + 11B3u, seen in infrared spectra alone; and 9Au, seen in neither.", "Only a few kinds of bond are examined in naming a mode's motion, so it may also stretch others.", "The lines are at their harmonic, transverse frequencies. Stability away from Γ wasn't calculated. Intensities are areas, averaged over directions and for a mole of the formula as it's written. A relative one has the largest as 100, and is null where symmetry forbids the line. Brackets give the direction of the field that is absorbed. Only the main shares of the kinetic energy are given.", "The remaining notes are on the crystal's structure and ground state.", "The gap in r²SCAN is typically 20 to 30% too narrow, by our tests."], "values": {"infrared_active_lines": 30, "strongest_line_cm-1": 1495, "its_intensity_km_per_mol": 2803, "total_intensity_km_per_mol": 5368, "highest_polar_longitudinal_frequency_cm-1": 1636, "lines": [{"frequency_cm-1": 56, "symmetry": "B1g", "relative_intensity": null, "raman_active": true, "kinetic_energy": "O 45%, C 34%, K 20%", "motion": "shifts C₆O₆ groups"}, {"frequency_cm-1": 58, "symmetry": "B2g", "relative_intensity": null, "raman_active": true, "kinetic_energy": "O 60%, K 32%"}, {"frequency_cm-1": 60, "symmetry": "B3g", "relative_intensity": null, "raman_active": true, "kinetic_energy": "O 58%, C 31%", "motion": "shifts C₆O₆ groups"}, {"frequency_cm-1": 60, "symmetry": "B3u (∥ a)", "relative_intensity": 0, "raman_active": false, "kinetic_energy": "O 73%, C 17%", "motion": "turns C₆O₆ groups"}, {"frequency_cm-1": 95, "symmetry": "B1g", "relative_intensity": null, "raman_active": true, "kinetic_energy": "O 60%, K 24%, C 16%", "motion": "turns C₆O₆ groups"}, {"frequency_cm-1": 96, "symmetry": "B3g", "relative_intensity": null, "raman_active": true, "kinetic_energy": "O 57%, K 32%"}, {"frequency_cm-1": 96, "symmetry": "B2u (∥ b)", "relative_intensity": 0, "raman_active": false, "kinetic_energy": "O 56%, K 27%, C 17%"}, {"frequency_cm-1": 101, "symmetry": "B1u (∥ c)", "relative_intensity": 0, "raman_active": false, "kinetic_energy": "O 73%, C 18%", "motion": "turns C₆O₆ groups"}, {"frequency_cm-1": 104, "symmetry": "Au", "relative_intensity": null, "raman_active": false, "kinetic_energy": "O 58%, K 36%", "motion": "bends C₆O₆ groups"}, {"frequency_cm-1": 106, "symmetry": "B2g", "relative_intensity": null, "raman_active": true, "kinetic_energy": "O 44%, C 40%, K 16%", "motion": "shifts C₆O₆ groups"}, {"frequency_cm-1": 113, "symmetry": "B3g", "relative_intensity": null, "raman_active": true, "kinetic_energy": "K 56%, O 35%"}, {"frequency_cm-1": 118, "symmetry": "B3u (∥ a)", "relative_intensity": 0, "raman_active": false, "kinetic_energy": "K 95%"}, {"frequency_cm-1": 119, "symmetry": "B2g", "relative_intensity": null, "raman_active": true, "kinetic_energy": "K 49%, O 34%, C 17%"}, {"frequency_cm-1": 127, "symmetry": "B1u (∥ c)", "relative_intensity": 0, "raman_active": false, "kinetic_energy": "K 85%"}, {"frequency_cm-1": 128, "symmetry": "Ag", "relative_intensity": null, "raman_active": true, "kinetic_energy": "O 83%", "motion": "bends C₆O₆ groups"}, {"frequency_cm-1": 130, "symmetry": "Ag", "relative_intensity": null, "raman_active": true, "kinetic_energy": "K 91%"}, {"frequency_cm-1": 135, "symmetry": "B2u (∥ b)", "relative_intensity": 0, "raman_active": false, "kinetic_energy": "O 45%, K 37%, C 19%"}, {"frequency_cm-1": 143, "symmetry": "B2g", "relative_intensity": null, "raman_active": true, "kinetic_energy": "O 73%, C 24%"}, {"frequency_cm-1": 143, "symmetry": "B3g", "relative_intensity": null, "raman_active": true, "kinetic_energy": "K 55%, O 43%"}, {"frequency_cm-1": 146, "symmetry": "B1g", "relative_intensity": null, "raman_active": true, "kinetic_energy": "K 82%"}, {"frequency_cm-1": 151, "symmetry": "B3u (∥ a)", "relative_intensity": 0, "raman_active": false, "kinetic_energy": "O 89%", "motion": "bends C₆O₆ groups"}, {"frequency_cm-1": 156, "symmetry": "Au", "relative_intensity": null, "raman_active": false, "kinetic_energy": "K 64%, O 32%"}, {"frequency_cm-1": 162, "symmetry": "B2u (∥ b)", "relative_intensity": 0, "raman_active": false, "kinetic_energy": "O 83%", "motion": "bends C₆O₆ groups"}, {"frequency_cm-1": 167, "symmetry": "B1g", "relative_intensity": null, "raman_active": true, "kinetic_energy": "K 74%, O 17%"}, {"frequency_cm-1": 169, "symmetry": "B1u (∥ c)", "relative_intensity": 3, "raman_active": false, "kinetic_energy": "K 74%, O 16%"}, {"frequency_cm-1": 171, "symmetry": "B3g", "relative_intensity": null, "raman_active": true, "kinetic_energy": "K 46%, O 39%, C 15%"}, {"frequency_cm-1": 181, "symmetry": "B3u (∥ a)", "relative_intensity": 3, "raman_active": false, "kinetic_energy": "K 58%, O 28%"}, {"frequency_cm-1": 240, "symmetry": "B2u (∥ b)", "relative_intensity": 3, "raman_active": false, "kinetic_energy": "O 51%, C 48%", "motion": "bends C₆O₆ groups"}, {"frequency_cm-1": 270, "symmetry": "B2g", "relative_intensity": null, "raman_active": true, "kinetic_energy": "O 63%, C 37%", "motion": "bends C₆O₆ groups"}, {"frequency_cm-1": 358, "symmetry": "B2u (∥ b)", "relative_intensity": 0, "raman_active": false, "kinetic_energy": "O 73%, C 27%", "motion": "bends C₆O₆ groups"}, {"frequency_cm-1": 359, "symmetry": "B2g", "relative_intensity": null, "raman_active": true, "kinetic_energy": "O 74%, C 26%", "motion": "bends C₆O₆ groups"}, {"frequency_cm-1": 361, "symmetry": "Au", "relative_intensity": null, "raman_active": false, "kinetic_energy": "O 71%, C 29%", "motion": "bends C₆O₆ groups"}, {"frequency_cm-1": 361, "symmetry": "Ag", "relative_intensity": null, "raman_active": true, "kinetic_energy": "O 73%, C 27%", "motion": "bends C₆O₆ groups"}, {"frequency_cm-1": 396, "symmetry": "B1u (∥ c)", "relative_intensity": 0, "raman_active": false, "kinetic_energy": "O 84%, C 15%", "motion": "bends C₆O₆ groups"}, {"frequency_cm-1": 399, "symmetry": "B1g", "relative_intensity": null, "raman_active": true, "kinetic_energy": "O 86%", "motion": "bends C₆O₆ groups"}, {"frequency_cm-1": 400, "symmetry": "B3u (∥ a)", "relative_intensity": 0, "raman_active": false, "kinetic_energy": "O 82%, C 17%", "motion": "bends C₆O₆ groups"}, {"frequency_cm-1": 403, "symmetry": "B3g", "relative_intensity": null, "raman_active": true, "kinetic_energy": "O 85%", "motion": "bends C₆O₆ groups"}, {"frequency_cm-1": 410, "symmetry": "B3g", "relative_intensity": null, "raman_active": true, "kinetic_energy": "O 99%", "motion": "bends C₆O₆ groups"}, {"frequency_cm-1": 411, "symmetry": "B3u (∥ a)", "relative_intensity": 0, "raman_active": false, "kinetic_energy": "O 99%", "motion": "bends C₆O₆ groups"}, {"frequency_cm-1": 442, "symmetry": "Ag", "relative_intensity": null, "raman_active": true, "kinetic_energy": "O 80%, C 20%", "motion": "bends C₆O₆ groups"}, {"frequency_cm-1": 447, "symmetry": "Au", "relative_intensity": null, "raman_active": false, "kinetic_energy": "O 82%, C 18%", "motion": "bends C₆O₆ groups"}, {"frequency_cm-1": 448, "symmetry": "B2u (∥ b)", "relative_intensity": 0, "raman_active": false, "kinetic_energy": "O 79%, C 21%", "motion": "bends C₆O₆ groups"}, {"frequency_cm-1": 450, "symmetry": "B2g", "relative_intensity": null, "raman_active": true, "kinetic_energy": "O 77%, C 22%", "motion": "bends C₆O₆ groups"}, {"frequency_cm-1": 461, "symmetry": "B3u (∥ a)", "relative_intensity": 0, "raman_active": false, "kinetic_energy": "C 76%, O 24%", "motion": "bends C₆O₆ groups"}, {"frequency_cm-1": 463, "symmetry": "B1u (∥ c)", "relative_intensity": 0, "raman_active": false, "kinetic_energy": "C 77%, O 23%", "motion": "bends C₆O₆ groups"}, {"frequency_cm-1": 463, "symmetry": "B1g", "relative_intensity": null, "raman_active": true, "kinetic_energy": "C 78%, O 22%", "motion": "bends C₆O₆ groups"}, {"frequency_cm-1": 470, "symmetry": "B3g", "relative_intensity": null, "raman_active": true, "kinetic_energy": "C 76%, O 24%", "motion": "bends C₆O₆ groups"}, {"frequency_cm-1": 546, "symmetry": "Au", "relative_intensity": null, "raman_active": false, "kinetic_energy": "O 64%, C 36%", "motion": "stretches C–C symmetrically"}, {"frequency_cm-1": 547, "symmetry": "Ag", "relative_intensity": null, "raman_active": true, "kinetic_energy": "O 64%, C 36%", "motion": "stretches C–C symmetrically"}, {"frequency_cm-1": 685, "symmetry": "B1g", "relative_intensity": null, "raman_active": true, "kinetic_energy": "O 68%, C 32%", "motion": "bends C₆O₆ groups"}, {"frequency_cm-1": 686, "symmetry": "B1u (∥ c)", "relative_intensity": 0, "raman_active": false, "kinetic_energy": "O 68%, C 32%", "motion": "bends C₆O₆ groups"}, {"frequency_cm-1": 736, "symmetry": "B2g", "relative_intensity": null, "raman_active": true, "kinetic_energy": "C 91%", "motion": "bends C₆O₆ groups"}, {"frequency_cm-1": 738, "symmetry": "B2u (∥ b)", "relative_intensity": 0, "raman_active": false, "kinetic_energy": "C 90%", "motion": "bends C₆O₆ groups"}, {"frequency_cm-1": 741, "symmetry": "Ag", "relative_intensity": null, "raman_active": true, "kinetic_energy": "C 90%", "motion": "bends C₆O₆ groups"}, {"frequency_cm-1": 741, "symmetry": "Au", "relative_intensity": null, "raman_active": false, "kinetic_energy": "C 90%", "motion": "bends C₆O₆ groups"}, {"frequency_cm-1": 831, "symmetry": "B3g", "relative_intensity": null, "raman_active": true, "kinetic_energy": "C 95%", "motion": "bends C₆O₆ groups"}, {"frequency_cm-1": 833, "symmetry": "B3u (∥ a)", "relative_intensity": 0, "raman_active": false, "kinetic_energy": "C 95%", "motion": "bends C₆O₆ groups"}, {"frequency_cm-1": 866, "symmetry": "B2g", "relative_intensity": null, "raman_active": true, "kinetic_energy": "C 81%, O 19%", "motion": "bends C₆O₆ groups"}, {"frequency_cm-1": 866, "symmetry": "B2u (∥ b)", "relative_intensity": 0, "raman_active": false, "kinetic_energy": "C 81%, O 19%", "motion": "bends C₆O₆ groups"}, {"frequency_cm-1": 1068, "symmetry": "B3u (∥ a)", "relative_intensity": 0, "raman_active": false, "kinetic_energy": "C 81%, O 19%", "motion": "stretches C–C"}, {"frequency_cm-1": 1069, "symmetry": "B3g", "relative_intensity": null, "raman_active": true, "kinetic_energy": "C 81%, O 19%", "motion": "stretches C–C"}, {"frequency_cm-1": 1070, "symmetry": "B1u (∥ c)", "relative_intensity": 0, "raman_active": false, "kinetic_energy": "C 81%, O 19%", "motion": "stretches C–C"}, {"frequency_cm-1": 1071, "symmetry": "B1g", "relative_intensity": null, "raman_active": true, "kinetic_energy": "C 81%, O 19%", "motion": "stretches C–C"}, {"frequency_cm-1": 1269, "symmetry": "B2u (∥ b)", "relative_intensity": 0, "raman_active": false, "kinetic_energy": "C 83%, O 17%", "motion": "stretches C–C"}, {"frequency_cm-1": 1270, "symmetry": "B2g", "relative_intensity": null, "raman_active": true, "kinetic_energy": "C 83%, O 17%", "motion": "stretches C–C"}, {"frequency_cm-1": 1272, "symmetry": "Ag", "relative_intensity": null, "raman_active": true, "kinetic_energy": "C 84%, O 16%", "motion": "stretches C–C"}, {"frequency_cm-1": 1273, "symmetry": "Au", "relative_intensity": null, "raman_active": false, "kinetic_energy": "C 84%, O 16%", "motion": "stretches C–C"}, {"frequency_cm-1": 1297, "symmetry": "B3u (∥ a)", "relative_intensity": 0, "raman_active": false, "kinetic_energy": "C 100%", "motion": "stretches C–C antisymmetrically"}, {"frequency_cm-1": 1298, "symmetry": "B3g", "relative_intensity": null, "raman_active": true, "kinetic_energy": "C 100%", "motion": "stretches C–C antisymmetrically"}, {"frequency_cm-1": 1495, "symmetry": "B1u (∥ c)", "relative_intensity": 100, "raman_active": false, "kinetic_energy": "C 62%, O 38%", "motion": "stretches C–O"}, {"frequency_cm-1": 1514, "symmetry": "B3u (∥ a)", "relative_intensity": 78, "raman_active": false, "kinetic_energy": "C 63%, O 37%", "motion": "stretches C–O"}, {"frequency_cm-1": 1515, "symmetry": "B3g", "relative_intensity": null, "raman_active": true, "kinetic_energy": "C 63%, O 37%", "motion": "stretches C–O"}, {"frequency_cm-1": 1551, "symmetry": "B1g", "relative_intensity": null, "raman_active": true, "kinetic_energy": "C 63%, O 37%", "motion": "stretches C–O"}, {"frequency_cm-1": 1581, "symmetry": "Ag", "relative_intensity": null, "raman_active": true, "kinetic_energy": "C 69%, O 31%", "motion": "stretches C–O"}, {"frequency_cm-1": 1582, "symmetry": "B2u (∥ b)", "relative_intensity": 0, "raman_active": false, "kinetic_energy": "C 70%, O 30%", "motion": "stretches C–O"}, {"frequency_cm-1": 1584, "symmetry": "B2g", "relative_intensity": null, "raman_active": true, "kinetic_energy": "C 70%, O 30%", "motion": "stretches C–O"}, {"frequency_cm-1": 1599, "symmetry": "Au", "relative_intensity": null, "raman_active": false, "kinetic_energy": "C 69%, O 31%", "motion": "stretches C–O"}, {"frequency_cm-1": 1634, "symmetry": "B1g", "relative_intensity": null, "raman_active": true, "kinetic_energy": "C 69%, O 31%", "motion": "stretches C–O"}, {"frequency_cm-1": 1634, "symmetry": "B1u (∥ c)", "relative_intensity": 0, "raman_active": false, "kinetic_energy": "C 69%, O 31%", "motion": "stretches C–O"}, {"frequency_cm-1": 1667, "symmetry": "Au", "relative_intensity": null, "raman_active": false, "kinetic_energy": "C 64%, O 36%", "motion": "stretches C–O"}, {"frequency_cm-1": 1676, "symmetry": "Ag", "relative_intensity": null, "raman_active": true, "kinetic_energy": "C 64%, O 36%", "motion": "stretches C–O"}]}, "structure": {"origin_choice": 2, "cell": {"a": 8.412, "b": 12.119, "c": 15.658}, "sites": [["K", "16f", 0.125, 0.2728, 0.125], ["C", "16g", 0.125, 0.125, 0.5305], ["C", "32h", 0.0267, 0.3699, 0.922], ["O", "16g", 0.125, 0.125, 0.4513], ["O", "32h", 0.0953, 0.3613, 0.2891]], "relaxed_in": "r²SCAN", "starting_structure": "a measured one from the Crystallography Open Database"}, "ground_state": {"method": "r²SCAN", "program": "dft", "energy_above_hull_meV_per_atom": 264, "magnetic_order": "none"}, "notes_on_the_results": {"notes": ["The Born charges, as means over directions and each element's atoms, are 1.33 for K, 0.98 for C and −1.42 for O. A line's dipole needn't follow from the mean Born charges, since their principal values run from 1.01 to 1.84 for K, from −0.87 to 3.74 for C and from −3.34 to −0.41 for O."]}, "run_times": {"this_property": ["r²SCAN DFPT Γ-point phonons, permittivity and Born charges with their ground state (28 atoms, 75 k-points, further k-points of its own for the field's response): 74 s on 16 vCPUs (AMD EPYC)."]}}